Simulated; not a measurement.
{"formula": "La2FeRuSi4", "space_group": "Amm2", "property": "relaxed structure and formation energy", "method": {"name": "r²SCAN", "program": "dft", "known_error": "On magnetic metals in our tests, it missed measured formation enthalpies by 0.08 eV per atom and volumes by 2% on average. Its competing phases and elements may have used any of our builds. Put on one zero, their energies agreed within 0.13 meV per atom in nine of ten, but about one magnetic run in fifty ended in another state."}, "notes": ["A learned potential took the relaxation's first steps, and DFT finished it. No distortion of lower symmetry was looked for, except any that an order of spins or orbitals brings, so the crystal may be unstable against one.", "The hull is built from a list of measured and predicted phases of these elements, in the same method. Most of those were relaxed by a learned potential and then loosely by DFT, which in a few left the potential's cell as it was.", "In our tests the cohesive energies of 22 transition metals missed by 0.4 eV per atom on average, and a compound carries its elements' errors in proportion.", "The states at the Fermi level are averaged over about 0.1 eV.", "A label such as La1 counts that element's sites, in the structure's order.", "Our list of phases has no other structure of this formula, so none was compared.", "r²SCAN puts the magnetic metals Cr, Fe and Co too low in energy beside many of their compounds, so one that has been made can seem unstable, most of all where that element is among its competing phases. In our tests, the formation energies of CoSb, Co₂P, Zr₂Co, HfCo₂, FeGe, FeSi and Cr₃Si lay about 0.1 to 0.2 eV per atom above measured ones, but those of Pt's alloys with Cr or Fe (CrPt₃, FePt, FePt₃ and Fe₃Pt) lay about as far below.", "r²SCAN can give a metal moments that are too large, or that the real one lacks, and can choose the wrong order."], "values": {"formation_energy_eV_per_atom": -0.715, "energy_above_hull_meV_per_atom": 18, "cohesive_energy_eV_per_atom": 5.4, "band_gap_eV": 0.0, "states_at_fermi_level_per_eV_per_atom": 0.32, "unenhanced_sommerfeld_coefficient_mJ_per_K2_per_mol_of_atoms": 0.75, "density_g_per_cm3": 6.04, "volume_Å3_per_atom": 18.8, "magnetic_order": "antiferromagnetic", "kind_of_order_is_decided_in_this_method": true, "net_moment_μB_per_formula_unit": 0.0, "dimensions_of_bonding": 3, "is_polar": true, "nearest_neighbours_Å": {"Fe–Si": 2.34, "Ru–Si": 2.34, "Si–Si": 2.42, "La–Si": 3.16}, "neighbours": {"La1 and La2": "10 Si at 3.16 to 3.28 Å, 2 Ru at 3.25 to 3.32 Å and 2 Fe at 3.26 to 3.31 Å [1 more Si at 3.65 to 3.67 Å]", "Fe": "4 Si (2 at 2.34 and 2 at 2.40 Å), 4 Ru at 2.95 Å and 4 La (2 at 3.26 and 2 at 3.31 Å)", "Ru": "4 Si (2 at 2.34 and 2 at 2.39 Å), 4 Fe at 2.95 Å and 4 La (2 at 3.25 and 2 at 3.32 Å)", "Si1 and Si4": "3 Si at 2.42 to 2.58 Å and 6 La at 3.16 to 3.23 Å", "Si2 and Si3": "2 Ru at 2.34 to 2.39 Å, 2 Fe at 2.34 to 2.40 Å, 1 Si at 2.56 to 2.58 Å and 4 La at 3.27 to 3.28 Å [1 more La at 3.65 to 3.67 Å]"}, "lowest_mixture_of_other_formulas": [{"formula": "LaRuSi2", "space_group": "P2_1/m", "share_of_atoms": 0.5, "formation_energy_eV_per_atom": -0.882, "structure_is_from": "the Materials Project"}, {"formula": "La6Si11", "space_group": "P2_1/c", "share_of_atoms": 0.25, "formation_energy_eV_per_atom": -0.733, "structure_is_by_analogy": true}, {"formula": "LaFe3Si2", "space_group": "P6_3/mmc", "share_of_atoms": 0.221, "formation_energy_eV_per_atom": -0.456, "structure_is_from": "Alexandria"}, {"formula": "FeSi", "space_group": "P2_13", "share_of_atoms": 0.029, "formation_energy_eV_per_atom": -0.276, "structure_is_from": "the Materials Project"}], "energy_above_that_mixture_meV_per_atom": 18}, "structure": {"cell": {"a": 4.096, "b": 4.243, "c": 17.313}, "sites": [["La", "2a", 0, 0, 0], ["La", "2b", 0.5, 0, 0.2066], ["Fe", "2a", 0, 0, 0.3533], ["Ru", "2b", 0.5, 0, 0.8542], ["Si", "2a", 0, 0, 0.6402], ["Si", "2a", 0, 0, 0.789], ["Si", "2b", 0.5, 0, 0.4183], ["Si", "2b", 0.5, 0, 0.5661]], "relaxed_in": "r²SCAN", "before_relaxation": {"source": "a calculated one from the Open Quantum Materials Database", "space_group": "Amm2", "cell": {"a": 4.113, "b": 4.249, "c": 17.037}, "sites": [["La", "2a", 0, 0, 0], ["La", "2b", 0.5, 0, 0.2106], ["Fe", "2a", 0, 0, 0.3549], ["Ru", "2b", 0.5, 0, 0.8557], ["Si", "2a", 0, 0, 0.6419], ["Si", "2a", 0, 0, 0.7916], ["Si", "2b", 0.5, 0, 0.4178], ["Si", "2b", 0.5, 0, 0.5679]]}}, "notes_on_the_results": {"notes": ["The formation energy is relative to double hcp La, ferromagnetic bcc Fe, hcp Ru and diamond Si."]}, "run_times": {"relaxation_and_ground_state": ["The learned potential PET-OMat, first guess at the structure, which DFT may not use (8 atoms): 7 s on 4 vCPUs (Intel Xeon).", "r²SCAN single point, 9 runs (8 atoms): from 9 s (200 k-points, light settings) to 22 s (216 k-points, spin-polarised, light settings) on 4 vCPUs (AMD EPYC), summing to 2.6 min.", "r²SCAN single point, 10 runs (spin-polarised): from 9 s (16 atoms, 135 k-points, light settings) to 80 s (16 atoms, 288 k-points) on 16 vCPUs, summing to 4.5 min.", "r²SCAN relaxation, 3 runs: from 12 s (8 atoms, 270 k-points, 7 steps) to 52 s (8 atoms, 270 k-points, spin-polarised, 10 steps) on 16 vCPUs, summing to 1.8 min.", "r²SCAN single point with band energies (16 atoms, 288 k-points, bands at 152 k-points, spin-polarised): 78 s on 16 vCPUs (Intel Xeon).", "Together these used 2.2 vCPU-hours."]}}